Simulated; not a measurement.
{"formula": "TlMgTiCl6", "space_group": "Cc", "property": "band gap", "method": {"name": "HSE06, without phonons or spin–orbit coupling, but for the values that name the coupling", "program": "dft", "known_error": "In our tests on 44 magnetic insulators of 3d metals, HSE06 missed the measured gap, mostly an edge of absorption, by 0.7 eV on average, and was usually too wide."}, "notes": ["Excitations within a partly filled d shell can absorb light far below this gap.", "That is with the moments along c, and is only an estimate, since a magnet's band edges may be other states in the two methods.", "Coordinates of k are in the reciprocal axes of the conventional cell.", "The remaining notes are on the crystal's structure and ground state.", "The crystal's structure is within 0.1 Å of space group P-31c.", "r²SCAN+U+rVV10 can choose the wrong magnetic order, or give one to a crystal that really has none.", "A U can give moments to a compound with one d electron that really has none, as it does the metal SrVO₃, and VO₂, whose ions really pair.", "With a U, an order of the d orbitals can distort a crystal far more than it really does."], "caution": "The crystal's structure or ground state is in some doubt; see the notes after the results.", "values": {"band_gap_eV": 2.67, "gap_type": "direct", "valence_top_at": "zone-boundary point k = (0, 1, 0)", "conduction_bottom_at": "zone-boundary point k = (0, 1, 0)", "least_direct_gap_eV": 2.67, "band_gap_with_spin_orbit_eV": 2.66, "sizes_of_the_largest_moments_within_atomic_spheres_μB": {"Ti": 0.83}}, "structure": {"cell": {"a": 6.427, "b": 11.132, "c": 13.768, "beta": 90.06}, "sites": [["Tl", "4a", 0, 0.0003, 0], ["Mg", "4a", 0.0058, 0.3348, 0.75], ["Ti", "4a", 0.0021, 0.3328, 0.25], ["Cl", "4a", 0.1266, 0.4973, 0.1463], ["Cl", "4a", 0.1844, 0.1873, 0.1491], ["Cl", "4a", 0.1941, 0.1845, 0.6484], ["Cl", "4a", 0.3124, 0.3143, 0.3512], ["Cl", "4a", 0.3183, 0.3115, 0.8538], ["Cl", "4a", 0.3745, 0.0047, 0.8513]], "relaxed_in": "r²SCAN+U+rVV10 (U = 1.4 eV on Ti)", "starting_structure": "a calculated one from the Alexandria database"}, "ground_state": {"method": "r²SCAN+U+rVV10", "program": "dft", "energy_above_hull_meV_per_atom": 22, "band_gap_eV": 1.71, "band_gap_with_spin_orbit_eV": 1.7, "magnetic_order": "ferromagnetic", "kind_of_order_is_decided_in_this_method": false}, "notes_on_the_results": {"notes": ["Both edges belong to the majority spin.", "The gap with spin–orbit coupling is HSE06's, less the 0.01 eV that the coupling takes from the gap in r²SCAN+U+rVV10 on this structure.", "The remaining notes are on the crystal's structure and ground state.", "The crystal's relaxation began in space group P-31c with 18 atoms in the primitive cell, and didn't keep that symmetry.", "The magnetic order is undecided, since the lowest states are too close to rank with confidence.", "The gap depends on the order: in r²SCAN+U+rVV10 and on the same k-points, another state, with opposed spins and no net moment, has a gap that is 0.07 eV wider."]}, "run_times": {"this_property": ["HSE06 single point with band energies (18 atoms, 24 k-points, bands at 5 k-points, spin-polarised): 65 s on 32 vCPUs (AMD EPYC)."]}}